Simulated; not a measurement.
{"formula": "Ac2CuIrO8", "space_group": "P-1", "property": "effective masses", "method": {"name": "r²SCAN without spin–orbit coupling or phonons, as the bare bands' conductivity masses, averaged over each edge's carriers at 300 K", "program": "The DFT code and BoltzTraP2 26.3.1", "known_error": "Our tests don't cover masses that fail their checks, or that are from a gap under 0.1 eV."}, "notes": ["Carrier masses, by BoltzTraP2 on the DFT code's bands in r²SCAN without spin–orbit coupling, whose gap is 0.08 eV. They are averaged over the carriers in all of a band edge's valleys at 300 K, with one relaxation time. The figures in these notes are only a guide, and aren't given as values.", "The remaining notes are on the crystal's structure and ground state.", "r²SCAN binds monovalent Cu in oxides too weakly against divalent Cu and the metal, by about 0.1 eV for each Cu atom in our test against measurement. So it makes Cu₂O unstable against CuO and Cu, though the real one is stable.", "The magnetic orders were compared without spin–orbit coupling, which is strong on Ir, and can change which is lowest.", "r²SCAN can choose the wrong magnetic order, or give one to a crystal that really has none."], "caution": "Some of these results are doubtful; see the notes after them.", "values": {"electron_mass_mₑ": null, "hole_mass_mₑ": null}, "structure": {"cell": {"a": 5.595, "b": 5.945, "c": 6.382, "alpha": 80.22, "beta": 83.34, "gamma": 67.19}, "sites": [["Cu", "1a", 0, 0, 0], ["Ac", "2i", 0.3865, 0.3426, 0.2773], ["Ir", "1b", 0, 0, 0.5], ["O", "2i", 0.1404, 0.0651, 0.219], ["O", "2i", 0.2364, 0.6698, 0.5236], ["O", "2i", 0.2466, 0.0883, 0.6124], ["O", "2i", 0.2626, 0.7035, 0.0038]], "relaxed_in": "r²SCAN", "starting_structure": "a calculated one from the Alexandria database"}, "ground_state": {"method": "r²SCAN", "program": "dft", "energy_above_hull_meV_per_atom": 105, "magnetic_order": "antiferromagnetic"}, "notes_on_the_results": {"notes": ["Electrons: 2.45 mₑ at 3° from c, 5.78 at 10° from [1−10] and 15.3 at 10° from [110], with a harmonic mean of 4.64. Their density-of-states mass, with all bands and valleys, is 5.49 mₑ. At the edge's own wavevector, the next band of its spin lies 0.40 eV higher. Among the states within 0.1 eV of the edge, that vertical distance falls to about 0.24 eV.", "Holes: 2.71 mₑ at 25° from the normal to the ac plane, 4.99 at 10° from [10−1] and 36.0 at 3° from [111], with a harmonic mean of 5.02. Their density-of-states mass, with all bands and valleys, is 7.54 mₑ. At the edge's own wavevector, the next band of its spin lies 0.43 eV lower. Among the states within 0.1 eV of the edge, that vertical distance falls to about 0.19 eV.", "The magnetic cell is twice as large as the crystal's primitive cell. That folds the bands, so the next band can be the same one, brought from another wavevector.", "With a gap under 0.1 eV the masses are unsure, since a slight error in the levels could close it, or change a light mass greatly.", "The remaining notes are on the crystal's structure and ground state.", "Started from a learned potential's guess instead, DFT relaxes the crystal into another form, with space group P-1 and 14.21 Å³ per atom, which is 4 meV per atom lower.", "Without a U, the gap in r²SCAN of a compound with moments on an open d shell can be several times too narrow."]}, "run_times": {"this_property": ["r²SCAN single point with band energies, 4 runs (24 atoms, 256 k-points, spin-polarised): from 7.2 min (bands at 300 k-points) to 14 min (bands at 320 k-points) on 16 vCPUs (Intel Xeon), summing to 40 min.", "BoltzTraP2, band interpolation and Boltzmann transport (24 atoms, 12 bands, 345 irreducible k-points): 4 s on 4 vCPUs (AMD EPYC).", "Together these used 11 vCPU-hours."]}}